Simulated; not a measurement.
{"formula": "Na3Y2ScSe6", "space_group": "C2/m", "property": "Bader charges", "method": {"name": "r²SCAN+rVV10, with Bader's analysis of the density", "program": "our DFT code", "known_error": "In our tests on over 100 crystals, our DFT code's and VASP's mean charges of an element differed by 0.01 e in the median, and by about 0.3 e at most, in perchlorates, where our DFT code's match a calculation with all the electrons."}, "notes": ["A Bader charge is not an oxidation state: in a salt it's usually smaller, and in an alloy it also counts how the atoms share the space.", "Our own script averages the atoms' charges, and gives any maximum of the density on a bond between two like atoms of a non-metal or metalloid to those atoms.", "The remaining notes are on the crystal's structure and ground state.", "The gap in r²SCAN+rVV10 is typically 20 to 30% too narrow, by our tests."], "values": {"mean_charges_e": {"Na": 0.86, "Y": 1.96, "Sc": 1.83, "Se": -1.39}, "mean_basin_volumes_Å3": {"Na": 9.4, "Y": 14.9, "Sc": 11.0, "Se": 37.1}}, "structure": {"cell": {"a": 7.011, "b": 12.146, "c": 7.245, "beta": 108.86}, "sites": [["Na", "2a", 0, 0, 0], ["Na", "4g", 0, 0.3312, 0], ["Y", "4h", 0, 0.1664, 0.5], ["Sc", "2d", 0, 0.5, 0.5], ["Se", "4i", 0.2552, 0, 0.7287], ["Se", "8j", 0.2372, 0.3392, 0.7292]], "relaxed_in": "r²SCAN+rVV10", "starting_structure": "a calculated one from the Alexandria database"}, "ground_state": {"method": "r²SCAN+rVV10", "program": "our DFT code", "energy_above_hull_meV_per_atom": 7, "magnetic_order": "none"}, "run_times": {"this_property": ["Our DFT code, r²SCAN+rVV10 single point with Bader charges (12 atoms, 135 k-points): 11 s on 16 vCPUs (Intel Xeon)."]}}